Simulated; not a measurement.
{"formula": "Na3Ti2O2(PO4)2F", "space_group": "Fmm2", "property": "band gap", "method": {"name": "HSE06, without phonons or spin–orbit coupling, but for the values that name the coupling", "program": "dft"}, "notes": ["Coordinates of k are in the reciprocal axes of the conventional cell."], "values": {"band_gap_eV": 5.28, "gap_type": "indirect", "valence_top_at": "zone-boundary point k = (0, 1, 0)", "conduction_bottom_at": "zone-boundary point k = (1, 0, 0)", "least_direct_gap_eV": 5.66, "least_direct_gap_at": "zone-boundary point k = (0, 1, 0)", "band_gap_with_spin_orbit_eV": 5.27}, "structure": {"cell": {"a": 9.065, "b": 10.58, "c": 9.1}, "sites": [["Na", "4a", 0, 0, 0], ["Na", "8d", 0.2148, 0, 0.2601], ["Ti", "8c", 0, 0.1988, 0.7269], ["P", "8b", 0.25, 0.25, 0.4875], ["O", "8c", 0, 0.142, 0.2155], ["O", "16e", 0.1516, 0.1659, 0.8906], ["O", "16e", 0.1586, 0.1601, 0.5843], ["F", "4a", 0, 0, 0.7459]], "relaxed_in": "r²SCAN", "starting_structure": "a calculated one from the Materials Project"}, "ground_state": {"method": "r²SCAN", "program": "dft", "energy_above_hull_meV_per_atom": 5, "band_gap_eV": 3.83, "magnetic_order": "none"}, "notes_on_the_results": {"notes": ["The gap with spin–orbit coupling is HSE06's, less the 0.01 eV that the coupling takes from the gap in r²SCAN on this structure."], "on_the_method": {"known_error": "In our tests on 35 oxides of early transition metals to which it gave over 4 eV, HSE06's gap was always wider than the measured one, mostly an edge of absorption, by 1.0 eV on average."}}, "run_times": {"this_property": ["HSE06 single point with band energies (18 atoms, 3×3×3 k-mesh, bands at 4 k-points): 13 s on 16 vCPUs (AMD EPYC).", "r²SCAN+SOC single point with band energies (18 atoms, 4×4×4 k-mesh, with a search for the band edges over many further k-points): 30 s on 16 vCPUs (AMD EPYC).", "Together these used 11 vCPU-minutes.", "Of these, the runs added for a study of the band edges with spin–orbit coupling (methods run: r²SCAN+SOC) used 8.0 vCPU-minutes.", "A calculation may also rest on runs that weren't added for it."]}}